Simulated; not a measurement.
{"formula": "KBPO4F", "space_group": "Cc", "property": "spin–orbit splittings at the band edges", "method": {"name": "r²SCAN with spin–orbit coupling", "program": "our DFT code", "known_error": "In our tests on 11 semiconductors with no atom heavier than tellurium, r²SCAN's split-off energies were typically 5% under the measured ones (in Carrier and Wei, arXiv:cond-mat/0403409), while its gaps are usually too narrow, and its spin splittings have had only one test against measurement (Sakano et al., arXiv:1205.3005)."}, "notes": ["The bands, and so the gap, were made self-consistent with spin–orbit coupling, with no atom moved.", "Coordinates of k are in the reciprocal axes of the conventional cell.", "The remaining notes are on the crystal's structure and ground state.", "The gap in r²SCAN is typically 20 to 30% too narrow, by our tests."], "structure": {"cell": {"a": 4.303, "b": 7.906, "c": 12.104, "beta": 90.33}, "sites": [["K", "4a", 0, 0.1511, 0], ["B", "4a", 0.096, 0.1602, 0.6992], ["P", "4a", 0.089, 0.4832, 0.7798], ["O", "4a", 0.2401, 0.3203, 0.7312], ["O", "4a", 0.3383, 0.0315, 0.6915], ["O", "4a", 0.3538, 0.3824, 0.2774], ["O", "4a", 0.4724, 0.0308, 0.3946], ["F", "4a", 0.4706, 0.3261, 0.0907]], "relaxed_in": "r²SCAN", "starting_structure": "a calculated one from the Materials Cloud three-dimensional crystals database, as copied in the data set Massive Atomic Diversity"}, "values": {"r²SCAN_gap_without_the_coupling_eV": 7.08, "r²SCAN_gap_with_the_coupling_eV": 7.08, "valence_top_at": "near k = (0.46, 0.54, 0.42)", "conduction_bottom_at": "Γ", "valence_spin_splitting_meV": 2, "valence_spin_splitting_coefficient_α_eV_Å": "under 0.05", "conduction_spin_splitting_meV": 0, "conduction_spin_splitting_coefficient_α_eV_Å": "under 0.05"}, "ground_state": {"method": "r²SCAN", "program": "our DFT code", "energy_above_hull_meV_per_atom": 0, "magnetic_order": "none"}, "notes_on_the_results": {"notes": ["Without the coupling, neither edge is a threefold level that lies clear of the other bands, so no split-off energy is given.", "Spins at the valence edge: the band's two branches lie 2.4 meV apart. The edge lies 0.082 Å⁻¹ from the zone-boundary point k = (0.5, 0.5, −0.5), where time reversal makes them meet, and under 1 meV higher than the band there. Near that point they have no splitting that is linear in k, or one with a coefficient under 0.05 eV Å. The fit gives about 0.019, which is too small to be resolved here.", "Spins at the conduction edge: the band's two branches lie within 1 meV of each other. Near Γ they have no splitting that is linear in k, or one with a coefficient under 0.05 eV Å.", "The remaining notes are on the crystal's structure and ground state.", "An estimate puts this formula's other structure higher. It rests on a stored DFT result in VASP's r²SCAN, shifted by a fit to the scale of our DFT code's r²SCAN. Only the shift depends on a structure that a learned potential relaxed."]}, "run_times": {"this_property": ["Our DFT code, r²SCAN+SOC single point with band energies (16 atoms, 48 k-points, with a search for the band edges over many further k-points): 37 s on 16 vCPUs (AMD EPYC)."]}}